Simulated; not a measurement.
{"formula": "K2ZnP2O7", "space_group": "P4_2/mnm", "property": "phonon spectrum", "method": {"name": "harmonic phonons by finite displacements in r²SCAN", "program": "The DFT code for the forces and phonopy 4.13 for the interpolation, with our own scripts for the force constants and sums", "known_error": "In our tests of r²SCAN on insulators without moments, the highest optical frequency at Γ, without any longitudinal shift, was typically 1.3% from the measured one (91 crystals) and the entropy at 298 K 1.2% (62), with nine in ten within about 6 and 4%, but one soft polar mode was 30% too low."}, "notes": ["The force constants are from frozen waves at 6 distinct wavevectors, on a superlattice that is at least 15 Å across.", "The LO–TO splitting is from Born charges and ε∞ found by perturbation theory with r²SCAN.", "The sums over the modes are given whether or not the crystal survives to each temperature, and leave out anharmonicity and thermal expansion.", "An instability between the calculated wavevectors could be missed, as could a weak one to a uniform strain.", "The Debye temperature is that of a Debye spectrum with the same mean frequency, and can lie far from the usual one, which rests on the sound waves.", "The dispersion's lines are in the reciprocal axes of the conventional cell, and run from Γ up to the wave that doubles the primitive cell. A point with * is interpolated, which is least sure for the lowest branches, and can make a real mode imaginary. At ζ = 0 the longitudinal modes have their shift for that direction. Only the lowest and the highest modes are listed, and … stands for the rest.", "The remaining notes are on the crystal's structure and ground state.", "The gap in r²SCAN is typically 20 to 30% too narrow, by our tests."], "structure": {"cell": {"a": 7.861, "c": 11.32}, "sites": [["K", "4f", 0.1493, 0.1493, 0], ["K", "4g", 0.3154, 0.6846, 0], ["Zn", "4d", 0, 0.5, 0.25], ["P", "8j", 0.3629, 0.3629, 0.217], ["O", "4e", 0, 0, 0.3337], ["O", "8j", 0.3638, 0.3638, 0.349], ["O", "16k", 0.0789, 0.6963, 0.3413]], "relaxed_in": "r²SCAN", "starting_structure": "a measured one from the Crystallography Open Database"}, "values": {"has_imaginary_modes": false, "highest_frequency_cm-1": 1251, "optical_frequencies_at_gamma_cm-1": [61, 61, 76, 80, 84, 84, 85, 85, 88, 95, 95, 97, 100, 100, 100, 107, 107, 110, 112, 112, 120, 123, 123, 126, 128, 130, 130, 133, 140, 140, 141, 141, 142, 143, 146, 146, 147, 147, 149, 151, 153, 157, 160, 160, 168, 168, 168, 168, 178, 185, 194, 197, 204, 225, 226, 228, 230, 232, 237, 246, 247, 250, 250, 253, 253, 312, 314, 314, 318, 318, 319, 321, 321, 325, 325, 329, 333, 414, 420, 453, 458, 459, 459, 466, 466, 490, 496, 497, 497, 500, 504, 507, 507, 509, 510, 510, 510, 542, 542, 549, 549, 585, 585, 594, 594, 618, 620, 620, 634, 683, 689, 691, 704, 884, 884, 891, 891, 997, 997, 998, 998, 1010, 1016, 1016, 1020, 1033, 1039, 1039, 1042, 1048, 1048, 1109, 1125, 1173, 1173, 1185, 1185, 1189, 1196, 1199, 1251], "frequencies_at_zone_boundary_cm-1": {"Z": [36, 36, 42, 42, 70, 70, 78, 78, 83, 83, 88, 88, 93, 93, 98, 98, 100, 100, 106, 106, 120, 120, 121, 121, 124, 124, 127, 127, 128, 128, 134, 134, 137, 137, 137, 137, 142, 142, 143, 143, 152, 152, 157, 157, 160, 160, 162, 162, 165, 165, 167, 167, 195, 195, 222, 222, 229, 229, 231, 231, 236, 236, 246, 246, 251, 251, 253, 253, 315, 315, 316, 316, 317, 317, 322, 322, 323, 323, 331, 331, 417, 417, 456, 456, 460, 460, 466, 466, 495, 495, 496, 496, 502, 502, 508, 508, 509, 509, 510, 510, 544, 544, 546, 546, 586, 586, 594, 594, 619, 619, 632, 632, 686, 686, 701, 701, 885, 885, 890, 890, 997, 997, 998, 998, 1012, 1012, 1019, 1019, 1037, 1037, 1039, 1039, 1048, 1048, 1117, 1117, 1176, 1176, 1183, 1183, 1194, 1194, 1250, 1250], "X": [57, 57, 63, 63, 75, 75, 81, 81, 86, 86, 93, 93, 97, 97, 99, 99, 102, 102, 105, 105, 112, 112, 117, 117, 125, 125, 125, 125, 128, 128, 134, 134, 134, 134, 139, 139, 139, 139, 151, 151, 154, 154, 155, 155, 155, 155, 166, 166, 172, 172, 188, 188, 197, 197, 208, 208, 222, 222, 227, 227, 230, 230, 235, 235, 251, 251, 253, 253, 312, 312, 315, 315, 316, 316, 319, 319, 323, 323, 330, 330, 437, 437, 443, 443, 463, 463, 469, 469, 495, 495, 500, 500, 503, 503, 504, 504, 516, 516, 530, 530, 536, 536, 545, 545, 585, 585, 594, 594, 620, 620, 629, 629, 685, 685, 697, 697, 894, 894, 911, 911, 997, 997, 998, 998, 1009, 1009, 1017, 1017, 1036, 1036, 1045, 1045, 1084, 1084, 1118, 1118, 1176, 1176, 1186, 1186, 1190, 1190, 1222, 1222], "R": [62, 62, 64, 64, 70, 70, 73, 73, 86, 86, 91, 91, 97, 97, 103, 103, 107, 107, 108, 108, 113, 113, 114, 114, 123, 123, 127, 127, 128, 128, 133, 133, 135, 135, 137, 137, 142, 142, 146, 146, 155, 155, 157, 157, 160, 160, 170, 170, 175, 175, 176, 176, 197, 197, 208, 208, 225, 225, 226, 226, 228, 228, 235, 235, 252, 252, 252, 252, 314, 314, 314, 314, 317, 317, 318, 318, 324, 324, 329, 329, 439, 439, 441, 441, 465, 465, 468, 468, 496, 496, 499, 499, 504, 504, 504, 504, 521, 521, 523, 523, 538, 538, 541, 541, 587, 587, 593, 593, 622, 622, 628, 628, 685, 685, 697, 697, 898, 898, 906, 906, 997, 997, 998, 998, 1010, 1010, 1014, 1014, 1040, 1040, 1040, 1040, 1095, 1095, 1101, 1101, 1181, 1181, 1183, 1183, 1204, 1204, 1217, 1217], "A": [68, 68, 70, 70, 78, 78, 81, 81, 88, 88, 92, 92, 93, 93, 99, 99, 102, 102, 103, 103, 111, 111, 114, 114, 115, 115, 126, 126, 131, 131, 133, 133, 134, 134, 143, 143, 144, 144, 151, 151, 158, 158, 161, 161, 167, 167, 167, 167, 170, 170, 171, 171, 209, 209, 213, 213, 214, 214, 222, 222, 232, 232, 242, 242, 253, 253, 254, 254, 297, 297, 300, 300, 319, 319, 320, 320, 328, 328, 337, 337, 447, 447, 452, 452, 456, 456, 462, 462, 497, 497, 502, 502, 503, 503, 503, 503, 507, 507, 509, 509, 545, 545, 546, 546, 586, 586, 592, 592, 622, 622, 632, 632, 686, 686, 698, 698, 902, 902, 912, 912, 998, 998, 998, 998, 1008, 1008, 1013, 1013, 1035, 1035, 1041, 1041, 1092, 1092, 1114, 1114, 1186, 1186, 1188, 1188, 1193, 1193, 1210, 1210], "M": [69, 69, 71, 71, 79, 79, 80, 80, 87, 87, 89, 89, 93, 93, 95, 95, 102, 102, 111, 111, 114, 114, 114, 114, 119, 119, 125, 125, 126, 126, 128, 128, 136, 136, 138, 138, 148, 148, 150, 150, 156, 156, 162, 162, 166, 166, 167, 167, 170, 170, 174, 174, 207, 207, 214, 214, 216, 216, 220, 220, 231, 231, 245, 245, 253, 253, 254, 254, 297, 297, 300, 300, 317, 317, 322, 322, 327, 327, 339, 339, 447, 447, 452, 452, 455, 455, 463, 463, 497, 497, 503, 503, 503, 503, 503, 503, 506, 506, 510, 510, 540, 540, 551, 551, 585, 585, 592, 592, 621, 621, 632, 632, 685, 685, 698, 698, 900, 900, 914, 914, 997, 997, 999, 999, 1007, 1007, 1014, 1014, 1035, 1035, 1041, 1041, 1089, 1089, 1121, 1121, 1179, 1179, 1187, 1187, 1193, 1193, 1214, 1214]}, "dispersion_cm-1": {"(ζ, 0, 0)": {"ζ = 0": [0, 0, 0, 61, 61, 76, 80, 84, 84, 85, 85, 88, 95, 95, 97, 100, 100, 101, 107, 107, "…", 1187, 1189, 1196, 1199, 1251], "ζ = 1/4*": [30, 36, 57, 69, 73, 74, 76, 82, 85, 87, 88, 88, 92, 96, 97, "…", 1187, 1189, 1194, 1206, 1241], "ζ = 1/2": [57, 57, 63, 63, 75, 75, 81, 81, 86, 86, 93, 93, 97, 97, 99, 99, 102, 102, 105, 105, 113, 113, 117, 117, 125, 125, 125, 125, 128, 128, "…", 1118, 1118, 1176, 1176, 1186, 1186, 1190, 1190, 1222, 1222]}, "(ζ, ζ, 0)": {"ζ = 0": [0, 0, 0, 61, 61, 76, 80, 84, 84, 85, 85, 88, 95, 95, 97, 100, 100, 101, 107, 107, "…", 1187, 1189, 1196, 1199, 1251], "ζ = 1/4*": [43, 46, 70, 73, 75, 77, 77, 78, 81, 84, 89, 90, 90, 98, 99, "…", 1188, 1189, 1192, 1208, 1234], "ζ = 1/2": [69, 69, 71, 71, 79, 79, 80, 80, 87, 87, 89, 89, 93, 93, 95, 95, 101, 101, 111, 111, 114, 114, 114, 114, 119, 119, 125, 125, 126, 126, 128, 128, "…", 1121, 1121, 1179, 1179, 1187, 1187, 1193, 1193, 1214, 1214]}, "(0, 0, ζ)": {"ζ = 0": [0, 0, 0, 61, 61, 76, 80, 84, 84, 85, 85, 88, 95, 95, 97, 100, 100, 100, 107, 107, 110, 112, 112, 120, "…", 1185, 1185, 1189, 1199, 1249, 1251], "ζ = 1/4*": [20, 20, 37, 55, 55, 76, 79, 83, 83, 86, 86, 89, 92, 96, 97, 97, 100, 100, 107, 107, 114, 114, 115, "…", 1184, 1184, 1191, 1198, 1250, 1251], "ζ = 1/2": [36, 36, 42, 42, 69, 69, 78, 78, 83, 83, 88, 88, 93, 93, 98, 98, 100, 100, 106, 106, 120, 120, 121, 121, 124, 124, 127, 127, 128, 128, "…", 1117, 1117, 1176, 1176, 1183, 1183, 1194, 1194, 1250, 1250]}}, "density_of_states": {"bin_width_cm-1": 100, "percent_of_modes": [11, 26, 10, 8, 8, 11, 5, 0, 2, 4, 7, 5, 2]}, "mean_frequency_cm-1": 438, "mean_frequency_by_element_cm-1": {"K": 136, "Zn": 185, "P": 632, "O": 505}, "debye_temperature_of_the_mean_frequency_K": 840, "widest_gap_cm-1": 180, "branch_groups": [{"branches": 68, "range_cm-1": [0, 265], "kinetic_energy_percent": {"O": 40, "K": 35, "Zn": 15}}, {"branches": 12, "range_cm-1": [297, 339], "kinetic_energy_percent": {"O": 82}}, {"branches": 8, "range_cm-1": [414, 473], "kinetic_energy_percent": {"O": 88}}, {"branches": 16, "range_cm-1": [490, 551], "kinetic_energy_percent": {"O": 76, "P": 22}}, {"branches": 4, "range_cm-1": [585, 596], "kinetic_energy_percent": {"O": 82, "P": 17}}, {"branches": 4, "range_cm-1": [618, 634], "kinetic_energy_percent": {"O": 72, "P": 26}}, {"branches": 4, "range_cm-1": [683, 704], "kinetic_energy_percent": {"P": 50, "O": 49}}, {"branches": 4, "range_cm-1": [884, 928], "kinetic_energy_percent": {"O": 78, "P": 21}}, {"branches": 4, "range_cm-1": [996, 1000], "kinetic_energy_percent": {"O": 99}}, {"branches": 4, "range_cm-1": [1007, 1020], "kinetic_energy_percent": {"O": 81, "P": 19}}, {"branches": 8, "range_cm-1": [1033, 1125], "kinetic_energy_percent": {"O": 57, "P": 43}}, {"branches": 8, "range_cm-1": [1173, 1251], "kinetic_energy_percent": {"O": 57, "P": 43}}], "zero_point_energy_meV_per_atom": 81.4, "vibrational_free_energy_meV_per_atom": {"50 K": 81, "100 K": 79, "200 K": 68, "298 K": 51, "600 K": -37, "1000 K": -205}, "vibrational_entropy_J_per_K_mol_atoms": {"50 K": 1.8, "100 K": 6.2, "200 K": 14.2, "298 K": 20.5, "600 K": 34.4, "1000 K": 46.1}, "isochoric_heat_capacity_J_per_K_mol_atoms": {"50 K": 4.0, "100 K": 8.8, "200 K": 14.2, "298 K": 17.4, "600 K": 21.9, "1000 K": 23.7}, "isochoric_specific_heat_at_298_K_J_per_g_K": 0.657, "mean_on_site_force_constant_N_per_m": {"K": 48, "Zn": 184, "P": 1012, "O": 350}, "rms_displacement_along_one_axis_at_298_K_Å": {"K": 0.123, "Zn": 0.095, "P": 0.083, "O": 0.111}, "rms_displacement_along_one_axis_at_0_K_Å": {"K": 0.06, "Zn": 0.044, "P": 0.043, "O": 0.062}, "rms_displacement_by_axis_at_298_K_Å": {"K": {"c": 0.11, "perpendicular to c": 0.128}, "Zn": {"c": 0.107, "perpendicular to c": 0.088}, "P": {"c": 0.086, "perpendicular to c": 0.082}, "O": {"c": 0.105, "perpendicular to c": 0.115}}}, "ground_state": {"method": "r²SCAN", "program": "dft", "energy_above_hull_meV_per_atom": 0, "magnetic_order": "none"}, "notes_on_the_results": {"notes": ["The optical frequencies at Γ are without the shift of the longitudinal modes, which takes none above the highest.", "The zone's boundary is listed only where a wave doubles the cell. The softest mode there has 36% of its kinetic energy on O, 26% on Zn, 20% on P and 18% on K, and moves the atoms mostly perpendicular to c."]}, "run_times": {"this_property": ["r²SCAN single point (48 atoms, 16 k-points): 35 s on 4 vCPUs (AMD EPYC).", "r²SCAN single point, 92 runs: from 13 s (48 atoms, 16 k-points) to 44 s (96 atoms, 8 k-points) on 16 vCPUs (AMD EPYC), summing to 38 min.", "r²SCAN DFPT permittivity and Born charges with their ground state (48 atoms, 18 k-points, further k-points of its own for the field's response): 28 s on 16 vCPUs (AMD EPYC).", "phonopy, phonon spectrum and thermal properties from given force constants (48 atoms): 7 s on 4 vCPUs (AMD EPYC).", "phonopy, phonon density of states from given force constants (48 atoms): 2 s on 4 vCPUs (AMD EPYC).", "phonopy, phonon dispersion from given force constants (48 atoms): 2 s on 4 vCPUs (AMD EPYC).", "Together these used 10 vCPU-hours."]}}